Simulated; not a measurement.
{"formula": "Sr4GeN4", "space_group": "C2/c", "property": "electric field gradients and quadrupole couplings", "method": {"name": "r²SCAN", "program": "dft", "known_error": "In our tests on 74 crystals, 83 quadrupole couplings of various elements lay typically 10% from the measured ones, and within 25% four times in five, though small ones can be far off."}, "notes": ["The gradients are for atoms at rest. Vzz is the tensor's principal value of largest size. A coupling is the size of eQVzz/h, for the isotope's tabulated quadrupole moment Q (Stone, IAEA, INDC(NDS)-0833, 2021). A site's number counts its element's sites in the structure's order.", "The remaining notes are on the crystal's structure and ground state.", "The gap in r²SCAN is typically 20 to 30% too narrow, by our tests."], "caution": "Some of these results are doubtful; see the notes after them.", "structure": {"cell": {"a": 6.715, "b": 11.905, "c": 8.501, "beta": 105.75}, "sites": [["Sr", "8f", 0.1488, 0.1128, 0.4424], ["Sr", "8f", 0.2348, 0.3538, 0.1332], ["Ge", "4e", 0, 0.6247, 0.25], ["N", "8f", 0.0474, 0.27, 0.5921], ["N", "8f", 0.2461, 0.4602, 0.8397]], "relaxed_in": "r²SCAN", "starting_structure": "a calculated one from the Materials Project"}, "values": {"sites": {"Sr1": {"Vzz_1e21_V_per_m2": 8.03, "asymmetry": 0.78, "isotope": "87Sr", "quadrupole_coupling_size_MHz": 59.2, "highest_NQR_line_MHz": 9.36}, "Sr2": {"Vzz_1e21_V_per_m2": 10.6, "asymmetry": 0.67, "isotope": "87Sr", "quadrupole_coupling_size_MHz": 78.5, "highest_NQR_line_MHz": 12.6}, "Ge": {"Vzz_1e21_V_per_m2": -2.05, "asymmetry": 0.9, "isotope": "73Ge", "quadrupole_coupling_size_MHz": 9.71, "highest_NQR_line_MHz": 1.51}, "N1": {"Vzz_1e21_V_per_m2": 3.64, "asymmetry": 0.38, "Vzz_axis": "towards a neighbouring Ge", "isotope": "14N", "quadrupole_coupling_size_MHz": 1.8, "highest_NQR_line_MHz": 1.52}, "N2": {"Vzz_1e21_V_per_m2": 3.41, "asymmetry": 0.09, "Vzz_axis": "towards a neighbouring Ge", "isotope": "14N", "quadrupole_coupling_size_MHz": 1.69, "highest_NQR_line_MHz": 1.3}}}, "ground_state": {"method": "r²SCAN", "program": "dft", "energy_above_hull_meV_per_atom": 24, "magnetic_order": "none"}, "notes_on_the_results": {"notes": ["By Löwdin's projections, N1's p orbital along the axis of Vzz holds 1.31 electrons, and the two across it 1.48 each on average; N2's p orbital along the axis of Vzz holds 1.31 electrons, and the two across it 1.48 each on average. These counts move charge from anions to cations, so they compare only between sites with like neighbours, and to about 0.03 electron. In our tests an imbalance of under 0.2 electron followed the gradient poorly.", "Where the asymmetry is near 1, Vzz's sign and axis say little.", "The remaining notes are on the crystal's structure and ground state.", "The crystal lies 24 meV per atom above another structure of this formula, one from OQMD in space group P2_1/c."]}, "run_times": {"this_property": ["r²SCAN single point with electric field gradients (18 atoms, 120 k-points): 8 s on 16 vCPUs (AMD EPYC).", "r²SCAN single point (18 atoms, 120 k-points): 13 s on 16 vCPUs (AMD EPYC).", "Together these used 5.6 vCPU-minutes."]}}